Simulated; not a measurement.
{"material": "amorphous Sr₀.₈B₀.₂O₁.₁ on GaN", "family": "amorphous insulators on GaN and silicon carbide", "design": {"channel": "GaN", "host": "Sr", "guest": "B", "share": 0.2, "nitrogen": 0}, "what": "one periodic stack of amorphous Sr₀.₈B₀.₂O₁.₁ and GaN(0001), with two interfaces", "formula": "Ga120Sr40B10H18N120O64", "method": "Quenched from the melt with the learned potential PET-MAD, and partly relaxed in r²SCAN with the channel's inner planes held. The barriers use this stack's line-up, HSE06 edges for the channel, and dielectric-dependent PBE0 edges for the vibrating glass. The channel is two mirrored halves, whose backs are capped with hydrogen and face each other across a gap.", "check_against_measurements": {"summary": "Barriers for holes were compared with 18 photoemission values from three groups, mostly of simple oxides on GaN. A change of insulator within one group's values was 0.63 eV off, against 1.03 eV for predicting no change, but among the metal oxides alone it was hardly better than predicting no change. Barriers for electrons failed the same check (1.6 eV off, no better than no change), and oxynitrides, the interface's own dipole and the other properties are unchecked.", "properties": {"barrier for holes": {"bar": "missed, with an error in a change of 0.63 eV, where 0.5 was allowed and predicting no change gives 1.03", "least_change_taken_as_resolved": "0.65 eV"}}, "failed": {"barrier for electrons": "an error in a change of 1.63 eV, against a bar of 0.50 and 1.60 for predicting no change"}}, "known_limit": "Against 12 measured cases on GaN and SiC, ten of this method's conduction edges were within about 0.8 eV, as often high as low. MgO's was about 3 eV too low, and that of an oxide of Al and Ti 1.5 eV too high. So a change in the barrier for electrons between insulators was no better than predicting none.", "caveats": ["By our own rule, a cell is partly crystallised if its cations' strongest Bragg peak is over half a perfect crystal's. Glassy ones have 0.15 to 0.4 of it, and some lie between.", "The hybrid's gaps of these glasses can miss those of real films by about 2 eV either way. Silica's is 9.9 eV against a measured 8.9 (Afanas'ev and Stesmans, 2000), and MgO's barriers on GaN are 2.3 eV for holes and 0.1 for electrons, against a measured 1.2 and 2.8 (Supardan and colleagues, 2019)."], "quench_ps": 13.8, "partly_crystallised": false, "strongest_bragg_peak_of_the_cations": 0.195, "barriers_ev": {"electrons": 1.231, "holes": 0.732}, "r2scan_gap_at_one_k_point_ev": 1.755, "largest_force_left_ev_angstrom": 0.101, "structure_from_learned_potential": {"lattice_angstrom": [[9.567, 5.524, 0.0], [-9.567, 5.524, 0.0], [0.0, 0.0, 50.505]], "sites_fractional": [["Ga", 0.9995, 0.5092, 0.5588], ["Ga", 0.175, 0.8388, 0.5595], ["Ga", 0.9792, 0.9843, 0.5543], ["Ga", 0.1516, 0.3143, 0.5576], ["Ga", 0.3306, 0.6546, 0.5584], ["Ga", 0.3365, 0.1685, 0.557], ["Ga", 0.5075, 0.5017, 0.5579], ["Ga", 0.6871, 0.8381, 0.5551], ["Ga", 0.5096, 0.9884, 0.5573], ["Ga", 0.6643, 0.3288, 0.5548], ["Ga", 0.8351, 0.671, 0.5492], ["Ga", 0.8321, 0.172, 0.5468], ["N", 0.1702, 0.6692, 0.5448], ["N", 0.3435, 0.0007, 0.5449], ["N", 0.1577, 0.1515, 0.5437], ["N", 0.3277, 0.4851, 0.5452], ["N", 0.5049, 0.8198, 0.5441], ["N", 0.501, 0.3348, 0.5428], ["N", 0.6669, 0.6657, 0.5412], ["N", 0.8328, 0.008, 0.5393], ["N", 0.6616, 0.1616, 0.5411], ["N", 0.8328, 0.501, 0.5427], ["N", 0.0067, 0.8329, 0.5424], ["N", 1.0, 0.3413, 0.5434], ["Ga", 0.1678, 0.6679, 0.5057], ["Ga", 0.3347, 0.0001, 0.5057], ["Ga", 0.1664, 0.1652, 0.5049], ["Ga", 0.333, 0.4982, 0.5058], ["Ga", 0.4999, 0.8309, 0.5051], ["Ga", 0.4994, 0.3338, 0.5046], ["Ga", 0.6645, 0.6656, 0.503], ["Ga", 0.8331, 0.9993, 0.5017], ["Ga", 0.6632, 0.1653, 0.5028], ["Ga", 0.8337, 0.4987, 0.5038], ["Ga", 0.0034, 0.8346, 0.5035], ["Ga", 0.0033, 0.3374, 0.5038], ["N", 0.0, 0.5, 0.4914], ["N", 0.1667, 0.8333, 0.4914], ["N", 0.0, 0.0, 0.4914], ["N", 0.1667, 0.3333, 0.4914], ["N", 0.3333, 0.6667, 0.4914], ["N", 0.3333, 0.1667, 0.4914], ["N", 0.5, 0.5, 0.4914], ["N", 0.6667, 0.8333, 0.4914], ["N", 0.5, 0.0, 0.4914], ["N", 0.6667, 0.3333, 0.4914], ["N", 0.8333, 0.6667, 0.4914], ["N", 0.8333, 0.1667, 0.4914], ["Ga", 0.0, 0.5, 0.4527], ["Ga", 0.1667, 0.8333, 0.4527], ["Ga", 0.0, 0.0, 0.4527], ["Ga", 0.1667, 0.3333, 0.4527], ["Ga", 0.3333, 0.6667, 0.4527], ["Ga", 0.3333, 0.1667, 0.4527], ["Ga", 0.5, 0.5, 0.4527], ["Ga", 0.6667, 0.8333, 0.4527], ["Ga", 0.5, 0.0, 0.4527], ["Ga", 0.6667, 0.3333, 0.4527], ["Ga", 0.8333, 0.6667, 0.4527], ["Ga", 0.8333, 0.1667, 0.4527], ["N", 0.1667, 0.6667, 0.44], ["N", 0.3333, 1.0, 0.44], ["N", 0.1667, 0.1667, 0.44], ["N", 0.3333, 0.5, 0.44], ["N", 0.5, 0.8333, 0.44], ["N", 0.5, 0.3333, 0.44], ["N", 0.6667, 0.6667, 0.44], ["N", 0.8333, 1.0, 0.44], ["N", 0.6667, 0.1667, 0.44], ["N", 0.8333, 0.5, 0.44], ["N", 0.0, 0.8333, 0.44], ["N", 1.0, 0.3333, 0.44], ["Ga", 0.1667, 0.6667, 0.4013], ["Ga", 0.3333, 1.0, 0.4013], ["Ga", 0.1667, 0.1667, 0.4013], ["Ga", 0.3333, 0.5, 0.4013], ["Ga", 0.5, 0.8333, 0.4013], ["Ga", 0.5, 0.3333, 0.4013], ["Ga", 0.6667, 0.6667, 0.4013], ["Ga", 0.8333, 1.0, 0.4013], ["Ga", 0.6667, 0.1667, 0.4013], ["Ga", 0.8333, 0.5, 0.4013], ["Ga", 0.0, 0.8333, 0.4013], ["Ga", 1.0, 0.3333, 0.4013], ["N", 0.0, 0.5, 0.3886], ["N", 0.1667, 0.8333, 0.3886], ["N", 0.0, 0.0, 0.3886], ["N", 0.1667, 0.3333, 0.3886], ["N", 0.3333, 0.6667, 0.3886], ["N", 0.3333, 0.1667, 0.3886], ["N", 0.5, 0.5, 0.3886], ["N", 0.6667, 0.8333, 0.3886], ["N", 0.5, 0.0, 0.3886], ["N", 0.6667, 0.3333, 0.3886], ["N", 0.8333, 0.6667, 0.3886], ["N", 0.8333, 0.1667, 0.3886], ["Ga", 0.0, 0.5, 0.3498], ["Ga", 0.1667, 0.8333, 0.3498], ["Ga", 0.0, 0.0, 0.3498], ["Ga", 0.1667, 0.3333, 0.3498], ["Ga", 0.3333, 0.6667, 0.3498], ["Ga", 0.3333, 0.1667, 0.3498], ["Ga", 0.5, 0.5, 0.3498], ["Ga", 0.6667, 0.8333, 0.3498], ["Ga", 0.5, 0.0, 0.3498], ["Ga", 0.6667, 0.3333, 0.3498], ["Ga", 0.8333, 0.6667, 0.3498], ["Ga", 0.8333, 0.1667, 0.3498], ["N", 0.1667, 0.6667, 0.3372], ["N", 0.3333, 1.0, 0.3372], ["N", 0.1667, 0.1667, 0.3372], ["N", 0.3333, 0.5, 0.3372], ["N", 0.5, 0.8333, 0.3372], ["N", 0.5, 0.3333, 0.3372], ["N", 0.6667, 0.6667, 0.3372], ["N", 0.8333, 1.0, 0.3372], ["N", 0.6667, 0.1667, 0.3372], ["N", 0.8333, 0.5, 0.3372], ["N", 0.0, 0.8333, 0.3372], ["N", 1.0, 0.3333, 0.3372], ["H", 0.3333, 1.0, 0.317], ["H", 0.1667, 0.1667, 0.317], ["H", 0.3333, 0.5, 0.317], ["H", 0.5, 0.8333, 0.317], ["H", 0.6667, 0.6667, 0.317], ["H", 0.6667, 0.1667, 0.317], ["H", 0.8333, 0.5, 0.317], ["H", 0.0, 0.8333, 0.317], ["H", 1.0, 0.3333, 0.317], ["Ga", 0.9864, 0.4882, 0.9979], ["Ga", 0.1742, 0.8276, 0.9973], ["Ga", 0.0051, 0.0047, 0.9981], ["Ga", 0.1712, 0.3396, 0.9985], ["Ga", 0.3445, 0.6689, 0.9982], ["Ga", 0.3292, 0.1636, 0.0005], ["Ga", 0.5071, 0.5064, 0.9979], ["Ga", 0.668, 0.8555, 0.9992], ["Ga", 0.501, 0.0133, 0.9996], ["Ga", 0.6669, 0.3372, 0.0081], ["Ga", 0.8398, 0.6817, 0.9981], ["Ga", 0.8338, 0.164, 0.0084], ["N", 0.1636, 0.6546, 0.0106], ["N", 0.3316, 0.9996, 0.0129], ["N", 0.1689, 0.1722, 0.0122], ["N", 0.3398, 0.5013, 0.0124], ["N", 0.4974, 0.8442, 0.0128], ["N", 0.4977, 0.3329, 0.013], ["N", 0.6699, 0.6809, 0.0109], ["N", 0.8407, 0.0021, 0.0148], ["N", 0.6694, 0.1706, 0.0143], ["N", 0.832, 0.5076, 0.0128], ["N", 0.0106, 0.8394, 0.0116], ["N", 0.0007, 0.333, 0.0134], ["Ga", 0.1672, 0.6656, 0.0498], ["Ga", 0.332, 0.9989, 0.0512], ["Ga", 0.1661, 0.1672, 0.0508], ["Ga", 0.3344, 0.5005, 0.0507], ["Ga", 0.4991, 0.8339, 0.0511], ["Ga", 0.4968, 0.3335, 0.0521], ["Ga", 0.6671, 0.6686, 0.0501], ["Ga", 0.8344, 0.9972, 0.0528], ["Ga", 0.6649, 0.1649, 0.0536], ["Ga", 0.8364, 0.5042, 0.0519], ["Ga", 0.0024, 0.8347, 0.0503], ["Ga", 0.0032, 0.3361, 0.0521], ["N", 0.0, 0.5, 0.0641], ["N", 0.1667, 0.8333, 0.0641], ["N", 0.0, 0.0, 0.0641], ["N", 0.1667, 0.3333, 0.0641], ["N", 0.3333, 0.6667, 0.0641], ["N", 0.3333, 0.1667, 0.0641], ["N", 0.5, 0.5, 0.0641], ["N", 0.6667, 0.8333, 0.0641], ["N", 0.5, 0.0, 0.0641], ["N", 0.6667, 0.3333, 0.0641], ["N", 0.8333, 0.6667, 0.0641], ["N", 0.8333, 0.1667, 0.0641], ["Ga", 0.0, 0.5, 0.1028], ["Ga", 0.1667, 0.8333, 0.1028], ["Ga", 0.0, 0.0, 0.1028], ["Ga", 0.1667, 0.3333, 0.1028], ["Ga", 0.3333, 0.6667, 0.1028], ["Ga", 0.3333, 0.1667, 0.1028], ["Ga", 0.5, 0.5, 0.1028], ["Ga", 0.6667, 0.8333, 0.1028], ["Ga", 0.5, 0.0, 0.1028], ["Ga", 0.6667, 0.3333, 0.1028], ["Ga", 0.8333, 0.6667, 0.1028], ["Ga", 0.8333, 0.1667, 0.1028], ["N", 0.1667, 0.6667, 0.1155], ["N", 0.3333, 1.0, 0.1155], ["N", 0.1667, 0.1667, 0.1155], ["N", 0.3333, 0.5, 0.1155], ["N", 0.5, 0.8333, 0.1155], ["N", 0.5, 0.3333, 0.1155], ["N", 0.6667, 0.6667, 0.1155], ["N", 0.8333, 1.0, 0.1155], ["N", 0.6667, 0.1667, 0.1155], ["N", 0.8333, 0.5, 0.1155], ["N", 0.0, 0.8333, 0.1155], ["N", 1.0, 0.3333, 0.1155], ["Ga", 0.1667, 0.6667, 0.1543], ["Ga", 0.3333, 1.0, 0.1543], ["Ga", 0.1667, 0.1667, 0.1543], ["Ga", 0.3333, 0.5, 0.1543], ["Ga", 0.5, 0.8333, 0.1543], ["Ga", 0.5, 0.3333, 0.1543], ["Ga", 0.6667, 0.6667, 0.1543], ["Ga", 0.8333, 1.0, 0.1543], ["Ga", 0.6667, 0.1667, 0.1543], ["Ga", 0.8333, 0.5, 0.1543], ["Ga", 0.0, 0.8333, 0.1543], ["Ga", 1.0, 0.3333, 0.1543], ["N", 0.0, 0.5, 0.1669], ["N", 0.1667, 0.8333, 0.1669], ["N", 0.0, 0.0, 0.1669], ["N", 0.1667, 0.3333, 0.1669], ["N", 0.3333, 0.6667, 0.1669], ["N", 0.3333, 0.1667, 0.1669], ["N", 0.5, 0.5, 0.1669], ["N", 0.6667, 0.8333, 0.1669], ["N", 0.5, 0.0, 0.1669], ["N", 0.6667, 0.3333, 0.1669], ["N", 0.8333, 0.6667, 0.1669], ["N", 0.8333, 0.1667, 0.1669], ["Ga", 0.0, 0.5, 0.2057], ["Ga", 0.1667, 0.8333, 0.2057], ["Ga", 0.0, 0.0, 0.2057], ["Ga", 0.1667, 0.3333, 0.2057], ["Ga", 0.3333, 0.6667, 0.2057], ["Ga", 0.3333, 0.1667, 0.2057], ["Ga", 0.5, 0.5, 0.2057], ["Ga", 0.6667, 0.8333, 0.2057], ["Ga", 0.5, 0.0, 0.2057], ["Ga", 0.6667, 0.3333, 0.2057], ["Ga", 0.8333, 0.6667, 0.2057], ["Ga", 0.8333, 0.1667, 0.2057], ["N", 0.1667, 0.6667, 0.2184], ["N", 0.3333, 1.0, 0.2184], ["N", 0.1667, 0.1667, 0.2184], ["N", 0.3333, 0.5, 0.2184], ["N", 0.5, 0.8333, 0.2184], ["N", 0.5, 0.3333, 0.2184], ["N", 0.6667, 0.6667, 0.2184], ["N", 0.8333, 1.0, 0.2184], ["N", 0.6667, 0.1667, 0.2184], ["N", 0.8333, 0.5, 0.2184], ["N", 0.0, 0.8333, 0.2184], ["N", 1.0, 0.3333, 0.2184], ["H", 0.3333, 1.0, 0.2386], ["H", 0.1667, 0.1667, 0.2386], ["H", 0.3333, 0.5, 0.2386], ["H", 0.5, 0.8333, 0.2386], ["H", 0.6667, 0.6667, 0.2386], ["H", 0.6667, 0.1667, 0.2386], ["H", 0.8333, 0.5, 0.2386], ["H", 0.0, 0.8333, 0.2386], ["H", 1.0, 0.3333, 0.2386], ["Sr", 0.4561, 0.6638, 0.8818], ["O", 0.9764, 0.5168, 0.5944], ["Sr", 0.3806, 0.2113, 0.7334], ["O", 0.3439, 0.1995, 0.5927], ["O", 0.6261, 0.5467, 0.8491], ["B", 0.8921, 0.6989, 0.6719], ["Sr", 0.1496, 0.5991, 0.8086], ["O", 0.0862, 0.9004, 0.8901], ["O", 0.8572, 0.6942, 0.9623], ["O", 0.3419, 0.7731, 0.7679], ["O", 0.984, 0.2116, 0.9016], ["O", 0.9812, 0.0542, 0.7882], ["Sr", 0.5788, 0.7269, 0.7618], ["O", 0.5517, 0.3503, 0.7914], ["O", 0.883, 0.9768, 0.8529], ["Sr", 0.7598, 0.0536, 0.8819], ["Sr", 0.5043, 0.131, 0.6128], ["O", 0.3144, 0.6312, 0.8431], ["O", 0.6192, 0.059, 0.8416], ["Sr", 0.8989, 0.4421, 0.675], ["O", 0.336, 0.3935, 0.8863], ["O", 0.2132, 0.3106, 0.7388], ["Sr", 0.1618, 0.5779, 0.9449], ["Sr", 0.4945, 0.2444, 0.6704], ["O", 0.7194, 0.285, 0.8619], ["Sr", 0.1656, 0.6748, 0.6232], ["O", 0.0146, 0.7185, 0.6603], ["Sr", 0.8353, 0.2711, 0.7533], ["O", 0.1898, 0.7576, 0.7321], ["O", 0.7652, 0.5989, 0.662], ["O", 0.7045, 0.2998, 0.6442], ["B", 0.5523, 0.4653, 0.7783], ["Sr", 0.8705, 0.1378, 0.8216], ["Sr", 0.1235, 0.0447, 0.6117], ["O", 0.3171, 0.9664, 0.8266], ["Sr", 0.6703, 0.7317, 0.9424], ["O", 0.3929, 0.6739, 0.9633], ["Sr", 0.8413, 0.7483, 0.8709], ["O", 0.6142, 0.8588, 0.9075], ["O", 0.4906, 0.1867, 0.8456], ["B", 0.6129, 0.1732, 0.8494], ["O", 0.0636, 0.4014, 0.6501], ["B", 0.6033, 0.261, 0.7834], ["O", 0.1051, 0.3192, 0.8327], ["O", 0.3363, 0.1584, 0.9634], ["B", 0.4548, 0.1649, 0.9522], ["O", 0.3133, 0.5957, 0.6908], ["O", 0.8354, 0.8724, 0.5812], ["B", 0.1004, 0.2027, 0.7265], ["B", 0.8561, 0.9627, 0.7761], ["B", 0.3561, 0.1001, 0.8341], ["O", 0.6816, 0.3088, 0.5894], ["Sr", 0.1719, 0.298, 0.7867], ["O", 0.5396, 0.491, 0.9632], ["Sr", 0.125, 0.4268, 0.8756], ["O", 0.45, 0.3751, 0.6991], ["O", 0.053, 0.4187, 0.7751], ["O", 0.9991, 0.0213, 0.9626], ["O", 0.3949, 0.0559, 0.6998], ["O", 0.8465, 0.8589, 0.7596], ["B", 0.2226, 0.7746, 0.7588], ["O", 0.2454, 0.6569, 0.9015], ["Sr", 0.5578, 0.3783, 0.8847], ["Sr", 0.3363, 0.3513, 0.9368], ["Sr", 0.3195, 0.4072, 0.6126], ["O", 0.7102, 0.5904, 0.9084], ["Sr", 0.7522, 0.5126, 0.6149], ["O", 0.6838, 0.9438, 0.9674], ["Sr", 0.1129, 0.1215, 0.8727], ["O", 0.9962, 0.6781, 0.8359], ["O", 0.5579, 0.9744, 0.5917], ["O", 0.2477, 0.1547, 0.6515], ["Sr", 0.0756, 0.9037, 0.8106], ["O", 0.9254, 0.4286, 0.9638], ["O", 0.5049, 0.2352, 0.929], ["O", 0.6054, 0.8049, 0.7171], ["O", 0.4422, 0.4849, 0.7846], ["O", 0.9768, 0.2045, 0.7235], ["O", 0.42, 0.5679, 0.6518], ["Sr", 0.222, 0.3362, 0.6776], ["Sr", 0.919, 0.6665, 0.7421], ["Sr", 0.1463, 0.5063, 0.7315], ["O", 0.5222, 0.1029, 0.9653], ["Sr", 0.4171, 0.8513, 0.7065], ["O", 0.2694, 0.1535, 0.8316], ["Sr", 0.586, 0.6082, 0.6909], ["O", 0.3855, 0.7651, 0.6553], ["O", 0.0919, 0.2546, 0.5919], ["Sr", 0.7638, 0.4712, 0.8267], ["Sr", 0.905, 0.2927, 0.6144], ["O", 0.7367, 0.9747, 0.781], ["O", 0.5543, 0.5455, 0.5932], ["Sr", 0.5056, 0.9747, 0.798], ["O", 0.2114, 0.8171, 0.9622], ["B", 0.3667, 0.6415, 0.6657], ["Sr", 0.3852, 0.4396, 0.8346], ["Sr", 0.2039, 0.7916, 0.8676], ["Sr", 0.9281, 0.1779, 0.947], ["O", 0.1588, 0.355, 0.9628], ["Sr", 0.1628, 0.9527, 0.6844], ["O", 0.1702, 0.8631, 0.5952], ["Sr", 0.8501, 0.9489, 0.7153], ["O", 0.659, 0.5476, 0.7619], ["O", 0.7153, 0.2697, 0.7966], ["O", 0.5375, 0.1643, 0.7642], ["O", 0.9078, 0.4607, 0.7227], ["O", 0.3225, 0.6314, 0.5944], ["Sr", 0.065, 0.8811, 0.9384], ["O", 0.1264, 0.7757, 0.7764], ["Sr", 0.4687, 0.8864, 0.9399], ["Sr", 0.5388, 0.7666, 0.6149], ["Sr", 0.7362, 0.4648, 0.9444], ["O", 0.8969, 0.7733, 0.6949], ["O", 0.1169, 0.0991, 0.7143]]}, "structure_after_r2scan": {"lattice_angstrom": [[9.567, 5.524, 0.0], [-9.567, 5.524, 0.0], [0.0, 0.0, 50.505]], "sites_fractional": [["Ga", 0.9942, 0.5078, 0.5585], ["Ga", 0.1748, 0.8363, 0.5592], ["Ga", 0.9828, 0.9833, 0.5527], ["Ga", 0.1465, 0.3121, 0.557], ["Ga", 0.3252, 0.6511, 0.5583], ["Ga", 0.3354, 0.1679, 0.5572], ["Ga", 0.5045, 0.5005, 0.5578], ["Ga", 0.6807, 0.8325, 0.5546], ["Ga", 0.511, 0.9872, 0.5571], ["Ga", 0.6641, 0.3304, 0.5552], ["Ga", 0.835, 0.682, 0.5531], ["Ga", 0.8316, 0.17, 0.5472], ["N", 0.167, 0.6664, 0.5446], ["N", 0.3443, 0.0004, 0.5452], ["N", 0.1583, 0.1525, 0.5433], ["N", 0.3246, 0.4831, 0.5451], ["N", 0.5007, 0.817, 0.5439], ["N", 0.499, 0.3336, 0.543], ["N", 0.6632, 0.6628, 0.5411], ["N", 0.8307, 0.004, 0.5402], ["N", 0.6622, 0.1619, 0.5414], ["N", 0.8295, 0.5062, 0.5436], ["N", 0.0099, 0.8325, 0.5416], ["N", 0.997, 0.3404, 0.5429], ["Ga", 0.1671, 0.6675, 0.5056], ["Ga", 0.3347, 1.0, 0.5058], ["Ga", 0.1668, 0.1654, 0.5046], ["Ga", 0.3328, 0.498, 0.5058], ["Ga", 0.4992, 0.8303, 0.505], ["Ga", 0.4994, 0.3339, 0.5048], ["Ga", 0.6652, 0.665, 0.5033], ["Ga", 0.8327, 0.999, 0.5019], ["Ga", 0.6633, 0.1657, 0.5031], ["Ga", 0.8333, 0.501, 0.5048], ["Ga", 0.0026, 0.8327, 0.5035], ["Ga", 0.0028, 0.3375, 0.5037], ["N", 0.0, 0.5, 0.4914], ["N", 0.1667, 0.8333, 0.4914], ["N", 0.0, 0.0, 0.4914], ["N", 0.1667, 0.3333, 0.4914], ["N", 0.3333, 0.6667, 0.4914], ["N", 0.3333, 0.1667, 0.4914], ["N", 0.5, 0.5, 0.4914], ["N", 0.6667, 0.8333, 0.4914], ["N", 0.5, 0.0, 0.4914], ["N", 0.6667, 0.3333, 0.4914], ["N", 0.8333, 0.6667, 0.4914], ["N", 0.8333, 0.1667, 0.4914], ["Ga", 0.0, 0.5, 0.4527], ["Ga", 0.1667, 0.8333, 0.4527], ["Ga", 0.0, 0.0, 0.4527], ["Ga", 0.1667, 0.3333, 0.4527], ["Ga", 0.3333, 0.6667, 0.4527], ["Ga", 0.3333, 0.1667, 0.4527], ["Ga", 0.5, 0.5, 0.4527], ["Ga", 0.6667, 0.8333, 0.4527], ["Ga", 0.5, 0.0, 0.4527], ["Ga", 0.6667, 0.3333, 0.4527], ["Ga", 0.8333, 0.6667, 0.4527], ["Ga", 0.8333, 0.1667, 0.4527], ["N", 0.1667, 0.6667, 0.44], ["N", 0.3333, 1.0, 0.44], ["N", 0.1667, 0.1667, 0.44], ["N", 0.3333, 0.5, 0.44], ["N", 0.5, 0.8333, 0.44], ["N", 0.5, 0.3333, 0.44], ["N", 0.6667, 0.6667, 0.44], ["N", 0.8333, 1.0, 0.44], ["N", 0.6667, 0.1667, 0.44], ["N", 0.8333, 0.5, 0.44], ["N", 0.0, 0.8333, 0.44], ["N", 1.0, 0.3333, 0.44], ["Ga", 0.1667, 0.6667, 0.4013], ["Ga", 0.3333, 1.0, 0.4013], ["Ga", 0.1667, 0.1667, 0.4013], ["Ga", 0.3333, 0.5, 0.4013], ["Ga", 0.5, 0.8333, 0.4013], ["Ga", 0.5, 0.3333, 0.4013], ["Ga", 0.6667, 0.6667, 0.4013], ["Ga", 0.8333, 1.0, 0.4013], ["Ga", 0.6667, 0.1667, 0.4013], ["Ga", 0.8333, 0.5, 0.4013], ["Ga", 0.0, 0.8333, 0.4013], ["Ga", 1.0, 0.3333, 0.4013], ["N", 0.0, 0.5, 0.3886], ["N", 0.1667, 0.8333, 0.3886], ["N", 0.0, 0.0, 0.3886], ["N", 0.1667, 0.3333, 0.3886], ["N", 0.3333, 0.6667, 0.3886], ["N", 0.3333, 0.1667, 0.3886], ["N", 0.5, 0.5, 0.3886], ["N", 0.6667, 0.8333, 0.3886], ["N", 0.5, 0.0, 0.3886], ["N", 0.6667, 0.3333, 0.3886], ["N", 0.8333, 0.6667, 0.3886], ["N", 0.8333, 0.1667, 0.3886], ["Ga", 0.0, 0.5, 0.3498], ["Ga", 0.1667, 0.8333, 0.3498], ["Ga", 0.0, 0.0, 0.3498], ["Ga", 0.1667, 0.3333, 0.3498], ["Ga", 0.3333, 0.6667, 0.3498], ["Ga", 0.3333, 0.1667, 0.3498], ["Ga", 0.5, 0.5, 0.3498], ["Ga", 0.6667, 0.8333, 0.3498], ["Ga", 0.5, 0.0, 0.3498], ["Ga", 0.6667, 0.3333, 0.3498], ["Ga", 0.8333, 0.6667, 0.3498], ["Ga", 0.8333, 0.1667, 0.3498], ["N", 0.1667, 0.6667, 0.3372], ["N", 0.3333, 1.0, 0.3372], ["N", 0.1667, 0.1667, 0.3372], ["N", 0.3333, 0.5, 0.3372], ["N", 0.5, 0.8333, 0.3372], ["N", 0.5, 0.3333, 0.3372], ["N", 0.6667, 0.6667, 0.3372], ["N", 0.8333, 1.0, 0.3372], ["N", 0.6667, 0.1667, 0.3372], ["N", 0.8333, 0.5, 0.3372], ["N", 0.0, 0.8333, 0.3372], ["N", 1.0, 0.3333, 0.3372], ["H", 0.3333, 1.0, 0.317], ["H", 0.1667, 0.1667, 0.317], ["H", 0.3333, 0.5, 0.317], ["H", 0.5, 0.8333, 0.317], ["H", 0.6667, 0.6667, 0.317], ["H", 0.6667, 0.1667, 0.317], ["H", 0.8333, 0.5, 0.317], ["H", 0.0, 0.8333, 0.317], ["H", 1.0, 0.3333, 0.317], ["Ga", 0.9857, 0.4897, 0.9982], ["Ga", 0.1725, 0.8284, 0.9969], ["Ga", 0.0058, 0.0056, 0.9977], ["Ga", 0.1696, 0.34, 0.9983], ["Ga", 0.343, 0.6686, 0.998], ["Ga", 0.3295, 0.1641, 0.0007], ["Ga", 0.5047, 0.5046, 0.9978], ["Ga", 0.6679, 0.8543, 0.9987], ["Ga", 0.5004, 0.0132, 0.9999], ["Ga", 0.6675, 0.3375, 0.0078], ["Ga", 0.8375, 0.6813, 0.9979], ["Ga", 0.8346, 0.166, 0.0084], ["N", 0.1636, 0.6564, 0.0105], ["N", 0.3308, 0.9993, 0.0129], ["N", 0.1689, 0.173, 0.0122], ["N", 0.3386, 0.5015, 0.0123], ["N", 0.4978, 0.8443, 0.0125], ["N", 0.4983, 0.3331, 0.0131], ["N", 0.6677, 0.6795, 0.0109], ["N", 0.8404, 0.0028, 0.0142], ["N", 0.6691, 0.1704, 0.0144], ["N", 0.8315, 0.5086, 0.0129], ["N", 0.0091, 0.8394, 0.0114], ["N", 0.0007, 0.3347, 0.0135], ["Ga", 0.1672, 0.6658, 0.0497], ["Ga", 0.3317, 0.9987, 0.0511], ["Ga", 0.166, 0.1674, 0.0507], ["Ga", 0.3342, 0.5005, 0.0506], ["Ga", 0.499, 0.8339, 0.0509], ["Ga", 0.4969, 0.3337, 0.052], ["Ga", 0.6668, 0.6685, 0.0499], ["Ga", 0.8344, 0.9971, 0.0524], ["Ga", 0.6649, 0.165, 0.0535], ["Ga", 0.8361, 0.5043, 0.0519], ["Ga", 0.0023, 0.8347, 0.0501], ["Ga", 0.0033, 0.3363, 0.0521], ["N", 0.0, 0.5, 0.0641], ["N", 0.1667, 0.8333, 0.0641], ["N", 0.0, 0.0, 0.0641], ["N", 0.1667, 0.3333, 0.0641], ["N", 0.3333, 0.6667, 0.0641], ["N", 0.3333, 0.1667, 0.0641], ["N", 0.5, 0.5, 0.0641], ["N", 0.6667, 0.8333, 0.0641], ["N", 0.5, 0.0, 0.0641], ["N", 0.6667, 0.3333, 0.0641], ["N", 0.8333, 0.6667, 0.0641], ["N", 0.8333, 0.1667, 0.0641], ["Ga", 0.0, 0.5, 0.1028], ["Ga", 0.1667, 0.8333, 0.1028], ["Ga", 0.0, 0.0, 0.1028], ["Ga", 0.1667, 0.3333, 0.1028], ["Ga", 0.3333, 0.6667, 0.1028], ["Ga", 0.3333, 0.1667, 0.1028], ["Ga", 0.5, 0.5, 0.1028], ["Ga", 0.6667, 0.8333, 0.1028], ["Ga", 0.5, 0.0, 0.1028], ["Ga", 0.6667, 0.3333, 0.1028], ["Ga", 0.8333, 0.6667, 0.1028], ["Ga", 0.8333, 0.1667, 0.1028], ["N", 0.1667, 0.6667, 0.1155], ["N", 0.3333, 1.0, 0.1155], ["N", 0.1667, 0.1667, 0.1155], ["N", 0.3333, 0.5, 0.1155], ["N", 0.5, 0.8333, 0.1155], ["N", 0.5, 0.3333, 0.1155], ["N", 0.6667, 0.6667, 0.1155], ["N", 0.8333, 1.0, 0.1155], ["N", 0.6667, 0.1667, 0.1155], ["N", 0.8333, 0.5, 0.1155], ["N", 0.0, 0.8333, 0.1155], ["N", 1.0, 0.3333, 0.1155], ["Ga", 0.1667, 0.6667, 0.1543], ["Ga", 0.3333, 1.0, 0.1543], ["Ga", 0.1667, 0.1667, 0.1543], ["Ga", 0.3333, 0.5, 0.1543], ["Ga", 0.5, 0.8333, 0.1543], ["Ga", 0.5, 0.3333, 0.1543], ["Ga", 0.6667, 0.6667, 0.1543], ["Ga", 0.8333, 1.0, 0.1543], ["Ga", 0.6667, 0.1667, 0.1543], ["Ga", 0.8333, 0.5, 0.1543], ["Ga", 0.0, 0.8333, 0.1543], ["Ga", 1.0, 0.3333, 0.1543], ["N", 0.0, 0.5, 0.1669], ["N", 0.1667, 0.8333, 0.1669], ["N", 0.0, 0.0, 0.1669], ["N", 0.1667, 0.3333, 0.1669], ["N", 0.3333, 0.6667, 0.1669], ["N", 0.3333, 0.1667, 0.1669], ["N", 0.5, 0.5, 0.1669], ["N", 0.6667, 0.8333, 0.1669], ["N", 0.5, 0.0, 0.1669], ["N", 0.6667, 0.3333, 0.1669], ["N", 0.8333, 0.6667, 0.1669], ["N", 0.8333, 0.1667, 0.1669], ["Ga", 0.0, 0.5, 0.2057], ["Ga", 0.1667, 0.8333, 0.2057], ["Ga", 0.0, 0.0, 0.2057], ["Ga", 0.1667, 0.3333, 0.2057], ["Ga", 0.3333, 0.6667, 0.2057], ["Ga", 0.3333, 0.1667, 0.2057], ["Ga", 0.5, 0.5, 0.2057], ["Ga", 0.6667, 0.8333, 0.2057], ["Ga", 0.5, 0.0, 0.2057], ["Ga", 0.6667, 0.3333, 0.2057], ["Ga", 0.8333, 0.6667, 0.2057], ["Ga", 0.8333, 0.1667, 0.2057], ["N", 0.1667, 0.6667, 0.2184], ["N", 0.3333, 1.0, 0.2184], ["N", 0.1667, 0.1667, 0.2184], ["N", 0.3333, 0.5, 0.2184], ["N", 0.5, 0.8333, 0.2184], ["N", 0.5, 0.3333, 0.2184], ["N", 0.6667, 0.6667, 0.2184], ["N", 0.8333, 1.0, 0.2184], ["N", 0.6667, 0.1667, 0.2184], ["N", 0.8333, 0.5, 0.2184], ["N", 0.0, 0.8333, 0.2184], ["N", 1.0, 0.3333, 0.2184], ["H", 0.3333, 1.0, 0.2386], ["H", 0.1667, 0.1667, 0.2386], ["H", 0.3333, 0.5, 0.2386], ["H", 0.5, 0.8333, 0.2386], ["H", 0.6667, 0.6667, 0.2386], ["H", 0.6667, 0.1667, 0.2386], ["H", 0.8333, 0.5, 0.2386], ["H", 0.0, 0.8333, 0.2386], ["H", 1.0, 0.3333, 0.2386], ["Sr", 0.4372, 0.6606, 0.8801], ["O", 0.9636, 0.5063, 0.594], ["Sr", 0.3387, 0.1861, 0.732], ["O", 0.3336, 0.1914, 0.593], ["O", 0.6097, 0.5379, 0.8485], ["B", 0.8471, 0.6669, 0.673], ["Sr", 0.1275, 0.5856, 0.8075], ["O", 0.066, 0.8961, 0.8883], ["O", 0.8464, 0.6911, 0.9622], ["O", 0.3103, 0.7558, 0.7676], ["O", 0.965, 0.2063, 0.9012], ["O", 0.9451, 0.0351, 0.7885], ["Sr", 0.5347, 0.7163, 0.7624], ["O", 0.6141, 0.4057, 0.7835], ["O", 0.8497, 0.9669, 0.8534], ["Sr", 0.7358, 0.051, 0.8821], ["Sr", 0.4912, 0.1144, 0.612], ["O", 0.2948, 0.6119, 0.8409], ["O", 0.5814, 0.0406, 0.842], ["Sr", 0.859, 0.4111, 0.6759], ["O", 0.322, 0.3899, 0.8858], ["O", 0.1741, 0.2793, 0.7403], ["Sr", 0.1542, 0.5747, 0.9442], ["Sr", 0.4497, 0.2167, 0.6683], ["O", 0.6868, 0.2683, 0.8615], ["Sr", 0.143, 0.6562, 0.624], ["O", 0.965, 0.6879, 0.6591], ["Sr", 0.8138, 0.2464, 0.7543], ["O", 0.1564, 0.7303, 0.7312], ["O", 0.7174, 0.5617, 0.6655], ["O", 0.6711, 0.2746, 0.6444], ["B", 0.5375, 0.463, 0.7704], ["Sr", 0.8365, 0.1239, 0.8212], ["Sr", 0.1065, 0.0266, 0.6098], ["O", 0.2822, 0.9554, 0.8261], ["Sr", 0.6531, 0.7214, 0.9414], ["O", 0.3847, 0.6728, 0.9629], ["Sr", 0.8193, 0.7418, 0.8703], ["O", 0.5964, 0.8496, 0.907], ["O", 0.4624, 0.1795, 0.8429], ["B", 0.5792, 0.1583, 0.8487], ["O", 0.0276, 0.3858, 0.6499], ["B", 0.5876, 0.2663, 0.7827], ["O", 0.0722, 0.2947, 0.8343], ["O", 0.3367, 0.1582, 0.9639], ["B", 0.4531, 0.1624, 0.9524], ["O", 0.2851, 0.5695, 0.6912], ["O", 0.84, 0.8459, 0.579], ["B", 0.0653, 0.1764, 0.7265], ["B", 0.8191, 0.9431, 0.7769], ["B", 0.3265, 0.0927, 0.8316], ["O", 0.6687, 0.3013, 0.5898], ["Sr", 0.1471, 0.2716, 0.7888], ["O", 0.5283, 0.4842, 0.9628], ["Sr", 0.1106, 0.4204, 0.8751], ["O", 0.3917, 0.3361, 0.6965], ["O", 0.0281, 0.3953, 0.7761], ["O", 0.0043, 0.0239, 0.9623], ["O", 0.3568, 0.0312, 0.6985], ["O", 0.8036, 0.83, 0.7625], ["B", 0.189, 0.7522, 0.7578], ["O", 0.2286, 0.653, 0.9001], ["Sr", 0.5418, 0.3722, 0.8845], ["Sr", 0.3231, 0.3391, 0.9365], ["Sr", 0.3055, 0.3956, 0.6116], ["O", 0.7001, 0.5829, 0.908], ["Sr", 0.7305, 0.4975, 0.6174], ["O", 0.6811, 0.9347, 0.9663], ["Sr", 0.0846, 0.1149, 0.8698], ["O", 0.9753, 0.6669, 0.8355], ["O", 0.5661, 0.9703, 0.5913], ["O", 0.2019, 0.1225, 0.6512], ["Sr", 0.0419, 0.8816, 0.8081], ["O", 0.9205, 0.4283, 0.9644], ["O", 0.5006, 0.2288, 0.9288], ["O", 0.5698, 0.7922, 0.7181], ["O", 0.4275, 0.4601, 0.7834], ["O", 0.9448, 0.183, 0.7218], ["O", 0.3875, 0.5416, 0.6515], ["Sr", 0.1785, 0.308, 0.6762], ["Sr", 0.8832, 0.6381, 0.7407], ["Sr", 0.1171, 0.4802, 0.7316], ["O", 0.522, 0.1017, 0.9655], ["Sr", 0.3808, 0.8278, 0.7049], ["O", 0.2451, 0.1509, 0.8272], ["Sr", 0.5429, 0.5712, 0.6974], ["O", 0.3581, 0.7412, 0.6559], ["O", 0.077, 0.2441, 0.5906], ["Sr", 0.7477, 0.4593, 0.8271], ["Sr", 0.8826, 0.2791, 0.6132], ["O", 0.7051, 0.9663, 0.7796], ["O", 0.5435, 0.5414, 0.5934], ["Sr", 0.4741, 0.9738, 0.7971], ["O", 0.2023, 0.8156, 0.9615], ["B", 0.3387, 0.6158, 0.6661], ["Sr", 0.373, 0.4333, 0.8336], ["Sr", 0.1806, 0.7866, 0.8666], ["Sr", 0.9195, 0.1713, 0.9469], ["O", 0.1526, 0.3531, 0.9627], ["Sr", 0.1214, 0.9263, 0.6839], ["O", 0.1715, 0.8556, 0.5951], ["Sr", 0.8138, 0.9214, 0.717], ["O", 0.5894, 0.528, 0.7469], ["O", 0.6811, 0.2423, 0.7963], ["O", 0.4802, 0.1646, 0.7688], ["O", 0.8771, 0.4342, 0.7238], ["O", 0.3084, 0.6234, 0.5942], ["Sr", 0.0506, 0.872, 0.937], ["O", 0.0923, 0.7537, 0.7752], ["Sr", 0.4599, 0.8845, 0.9396], ["Sr", 0.5163, 0.7498, 0.6167], ["Sr", 0.729, 0.4608, 0.944], ["O", 0.8611, 0.7462, 0.6959], ["O", 0.0792, 0.0705, 0.7146]]}, "definitions": "The barrier for holes is the channel's valence edge less the insulator's, and that for electrons is the insulator's conduction edge less the channel's. By our own rule, the glass's valence edge passes over one filled level for every 20 anions, which in oxides usually puts it 0.2 to 0.7 eV under the highest, and with nitrogen can put it further. Its conduction edge passes over up to as many empty levels that are spread over fewer than ten atoms.", "run_times": ["r²SCAN and HSE06 on the channel's crystal (4 atoms): 11 s on 16 vCPUs (Intel Xeon).", "melt, quench and vibrations of the glass with PET-MAD, 6 runs (105 atoms): 1,417 to 2,398 s each on 4 vCPUs (AMD EPYC).", "r²SCAN relaxation of the glass in the DFT code, 6 runs (105 atoms): 126 to 584 s each on 16 vCPUs (AMD EPYC, Intel Xeon).", "levels of the glass in the DFT code, once with HSE06 and twice with dielectric-dependent PBE0, 6 runs (105 atoms): 237 to 381 s each on 16 vCPUs (AMD EPYC, Intel Xeon).", "melt and quench of the insulator on the channel with PET-MAD, 10 runs (282 atoms): 996 to 1,590 s each on 16 vCPUs (AMD EPYC).", "r²SCAN relaxation of the stack in the DFT code, 10 runs (372 atoms): 498 to 1,105 s each on 16 vCPUs (AMD EPYC, Intel Xeon)."]}